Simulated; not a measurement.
{"formula": "Ag2Cu2AsO6", "space_group": "C2/m", "property": "magnetic moments under pressure", "method": {"name": "r²SCAN, from cells of slightly less and more volume with the shape and atoms relaxed, at 0 K", "program": "dft", "known_error": "In our tests of r²SCAN on three strongly magnetic metals, the net moment's fall with pressure was within 12% of the measured one in two of them, but three times too small in YFe₂, and in 29 crystals whose d ln m/d ln V was 1 or more, another meta-GGA found no magnetic order in half, and typically differed by a factor of two in the rest."}, "notes": ["The remaining notes are on the crystal's structure and ground state.", "r²SCAN binds monovalent Cu in oxides too weakly against divalent Cu and the metal, by about 0.1 eV for each Cu atom in our test against measurement. So it makes Cu₂O unstable against CuO and Cu, though the real one is stable.", "Without a U, r²SCAN can turn an insulating oxide or halide with moments into a metal.", "r²SCAN can give a metal moments that are too large, or that the real one lacks, and can choose the wrong order."], "caution": "The crystal's structure or ground state is in some doubt; see the notes after the results.", "structure": {"cell": {"a": 5.141, "b": 8.696, "c": 6.095, "beta": 88.92}, "sites": [["Ag", "4g", 0, 0.1639, 0], ["Cu", "4h", 0, 0.3349, 0.5], ["As", "2c", 0, 0, 0.5], ["O", "4i", 0.3085, 0, 0.3447], ["O", "8j", 0.1366, 0.1562, 0.6705]], "relaxed_in": "r²SCAN", "starting_structure": "a calculated one from the Alexandria database"}, "values": {"log_moment_slope_with_log_volume": 0.26, "hydrostatic_bulk_modulus_GPa": 64.1}, "ground_state": {"method": "r²SCAN", "program": "dft", "energy_above_hull_meV_per_atom": 43, "magnetic_order": "antiferromagnetic", "kind_of_order_is_decided_in_this_method": false}, "notes_on_the_results": {"notes": ["With 2% less and more volume (steps of 0.02 in ln V), and the shape and atoms relaxed, in the same magnetic order, the pressure changes by +1.23 and −1.33 GPa, which is a bulk modulus of 64.1 GPa. Each 1% of volume changes a by 0.18%, b by 0.19% and c by 0.68%, and the angles too.", "The integral of the spin density's size, which is 0.29 μB per atom, changes by −0.58% when squeezed and by +0.47% when stretched, so d ln m/d ln V is 0.26.", "The remaining notes are on the crystal's structure and ground state.", "The magnetic order is undecided, since the lowest states are too close to rank with confidence."]}, "run_times": {"this_property": ["r²SCAN relaxation in a fixed cell, 9 runs (22 atoms, 336 k-points, spin-polarised): from 67 s (3 steps) to 5.7 min (4 steps) on 16 vCPUs, summing to 23 min."]}}